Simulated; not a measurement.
{"formula": "BaSrCu2S2F2", "space_group": "P4mm", "property": "lattice thermal conductivity", "of": {"temperature_K": 300}, "method": {"name": "the phonons' Boltzmann equation with three-phonon, four-phonon and isotope scattering, and wave-like tunnelling between branches, on forces from r²SCAN", "program": "The DFT code, phono3py 4.13 and FourPhonon 1.3, with our own scripts for the force constants", "known_error": "In our tests near 300 K, some in PBEsol, crystals that were too anharmonic for this method or had imaginary modes came out at 0.3 to 4 times the measured value."}, "notes": ["Ba and Sr are ordered here on sites with like surroundings, over which a real sample may mix them at random. The conductivity is the ordered model's. Scattering by disorder is left out, so the disordered alloy's may be several times lower, above all where it mixes unlike masses.", "Wavevectors q are in the reciprocal axes of the conventional cell.", "The remaining notes are on the crystal's structure and ground state.", "r²SCAN puts Cu's and Ag's filled d levels too high, so such a compound's gap is typically 0.6 to 1.1 eV too narrow, and can close."], "caution": "Some of these results are doubtful; see the notes after them.", "structure": {"cell": {"a": 4.012, "c": 8.879}, "sites": [["Ba", "1a", 0, 0, 0], ["Sr", "1b", 0.5, 0.5, 0.3485], ["Cu", "2c", 0.5, 0, 0.6664], ["S", "1a", 0, 0, 0.5169], ["S", "1b", 0.5, 0.5, 0.8195], ["F", "2c", 0.5, 0, 0.1887]], "relaxed_in": "r²SCAN", "starting_structure": "a calculated one from the Open Quantum Materials Database"}, "values": {"conductivity_W_per_m_K": null}, "ground_state": {"method": "r²SCAN", "program": "dft", "energy_above_hull_meV_per_atom": 8, "magnetic_order": "none"}, "notes_on_the_results": {"notes": ["The conductivity isn't settled, since at 300 K the calculated widths of its phonons are on average 16.7% of their frequencies, counting none as over 100%, and we trust this perturbation theory only up to 8%. Without four-phonon scattering, whose calculated rates are unsure once they are so high, the mean width would be 7.2%. The fitted force constants give no imaginary phonon.", "The solution itself came to 1.09 W/(m K), as a mean over directions. That and the figures below may be far off, and count as no values. In our tests, crystals that were too anharmonic mostly came out at 0.4 to 0.9 times their measured conductivities, but CuI at 4 times. The force constants were fitted to the forces in 140 randomly displaced supercells, with Born charges found by perturbation theory with r²SCAN.", "By direction, the solution came to 1.30 W/(m K) in the plane of a and b, and 0.69 along c.", "The heat capacity is 2.17 MJ/(m³ K). In displacements as large as classical thermal motion's, the cubic forces are 24% of the harmonic ones. The strongest bonds set that figure, which says little of a loosely held atom. Over all the modes, most of which carry little heat, the phonons' widths are on average 16.7% of their frequencies, and would be 7.2% without four-phonon scattering. Four-phonon collisions make 28% of the scattering of those that carry the heat.", "Half of the heat is carried by phonons below 59 cm⁻¹, and nine tenths below 277, in a spectrum that reaches 386. Half is carried by free paths of over 2.9 nm, in modes that hold 1.7% of the heat capacity. Half is carried by phonons that are faster than 2.2 km/s, and half by those that live longer than 1.8 ps. These medians follow whichever modes still carry the heat, so more scattering can raise them.", "By frequency, in steps of 50 cm⁻¹ from zero, the shares of the heat are 48, 11, 16, 3, 8, 7 and 6%, with 1% above 350. By branch, counted from the lowest at each wavevector, the first 6 carry 21, 18, 11, 1, 1 and 1%, and the other 18 together 47%.", "These are the 8 modes with the largest shares of the heat on this mesh of 1,183 wavevectors, each with its number of equivalent wavevectors, its frequency, speed and lifetime, and their joint share: branch 2 at q = (1/13, 0, 1/7), ×8, 19 cm⁻¹, 2.2 km/s, 22 ps, 4.2%; branch 3 at q = (1/13, 0, 0), ×4, 31 cm⁻¹, 4.6 km/s, 8.2 ps, 4.1%; branch 1 at q = (1/13, 0, 1/7), ×8, 19 cm⁻¹, 2.3 km/s, 17 ps, 3.2%; branch 1 at q = (1/13, 0, 0), ×4, 13 cm⁻¹, 2.0 km/s, 35 ps, 3.2%; branch 1 at q = (1/13, 1/13, 1/7), ×8, 23 cm⁻¹, 2.3 km/s, 15 ps, 2.8%; branch 2 at q = (1/13, 0, 0), ×4, 18 cm⁻¹, 2.7 km/s, 16 ps, 2.7%; branch 3 at q = (0, 0, 1/7), ×2, 23 cm⁻¹, 4.3 km/s, 16 ps, 2.7%; branch 3 at q = (1/13, 0, 1/7), ×8, 40 cm⁻¹, 4.4 km/s, 2.6 ps, 1.9%. The modes nearest Γ also stand for the longer waves that the mesh misses, so their shares, and those of the lowest frequencies, depend on the mesh. The four-phonon rates are sampled at random, so the lifetime and share of a mode that is scattered mostly that way can be far off.", "It would be 70% higher without four-phonon scattering, the same with one isotope of each element, and 1% lower by relaxation times, which treat every collision as resisting the flow. The rise without four-phonon scattering is more than those collisions' share suggests, partly since it rests on modes with little other scattering, which are sampled coarsely. Tunnelling between modes gives 24% of it, or 0.27 W/(m K), which is left out of the shares of the heat above. Our own correction for the longest sound waves, which phono3py's mesh samples poorly, gives 9% of the conductivity. In grains of 100 nm, whose walls scatter every phonon, it is 0.98 W/(m K), or 90% as much. That includes 0.27 W/(m K) of tunnelling, which was calculated again with the walls' scattering added to the modes' widths. Of the heat in those grains, tunnelling aside, half is carried below 93 cm⁻¹ and nine tenths below 282, and the lowest three branches carry 43%. With tunnelling, the conductivity within such a grain is 1.18 W/(m K) along a, 1.18 along b and 0.58 along c. Tunnelling isn't calculated again for the mean values without four-phonon scattering and with one isotope of each element, but is held at 0.27 W/(m K).", "By the fitted force constants, the lowest optical mode at Γ is 56 cm⁻¹, moving the atoms mostly perpendicular to c, with 85% of its kinetic energy on Cu and 13% on S; and the lowest mode of the waves that double the cell, at Z, is 42 cm⁻¹, moving the atoms mostly perpendicular to c, with 42% of its kinetic energy on Ba, 30% on Cu and 12% on Sr. A mode can be low because its atoms are heavy, so these shares needn't show which atom is held most loosely.", "At 300 K its phonons are strongly damped. Heat then also shifts their frequencies, which is left out, and can change the value by a third or more.", "A separate calculation of its harmonic spectrum, by frozen waves, found no imaginary mode at its own wavevectors."]}, "run_times": {"this_property": ["Drawing of randomly displaced supercells: 1 s on 4 vCPUs (AMD EPYC).", "r²SCAN single point, 142 runs: from 9 s (24 atoms, 6 k-points) to 34 s (40 atoms, 2×2×2 k-mesh) on 4 vCPUs (AMD EPYC), summing to 47 min.", "r²SCAN single point, 2 runs (40 atoms, 10 k-points): 10 s each on 16 vCPUs (AMD EPYC).", "r²SCAN DFPT permittivity and Born charges with their ground state (8 atoms, 100 k-points, further k-points of its own for the field's response): 55 s on 4 vCPUs (AMD EPYC).", "phono3py and FourPhonon, phonon Boltzmann transport with three-phonon scattering and randomly sampled four-phonon processes, after a fit of force constants to given forces (8 atoms, 1,183 three-phonon q-points): 3.4 min on 16 vCPUs (AMD EPYC).", "Together these used 4.2 vCPU-hours."]}}